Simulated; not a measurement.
{"formula": "Fe2Rh3", "space_group": "P-3m1", "property": "plasma frequency and Fermi velocity", "method": {"name": "r²SCAN", "program": "The DFT code and BoltzTraP2 26.3.1", "known_error": "In our tests on 28 metals, its plasma frequencies missed the measured ones by 13% in the median and were mostly too high, most of all in the magnets Fe and FeSn, at 1.7 and 2.6 times the measured."}, "notes": ["BoltzTraP2 interpolated the bands from 3536 irreducible k-points. The sums over the Fermi surface are at 300 K, without spin–orbit coupling. The plasma frequency is Drude's, unscreened. All electrons are taken to have one mean free path λ, which isn't calculated. Correlations that make electrons heavier are left out.", "These are the figures of the magnetic order that is given, and can change much with that order.", "The remaining notes are on the crystal's structure and ground state.", "r²SCAN puts the magnetic metals Cr, Fe and Co too low in energy beside many of their compounds, so one that has been made can seem unstable, most of all where that element is among its competing phases.", "r²SCAN can give a metal moments that are too large, or that the real one lacks, and can choose the wrong order."], "caution": "The crystal's structure or ground state is in some doubt; see the notes after the results.", "values": {"plasma_frequency_eV": 4.78, "rms_fermi_velocity_1e5_m_per_s": 3.85, "resistivity_times_mean_free_path_1e-16_ohm_m2": 9.04, "lowest_plasma_frequency_eV": 1.52, "highest_plasma_frequency_eV": 5.75, "resistivity_times_mean_free_path_along_best_axis_1e-16_ohm_m2": 6.32, "resistivity_times_mean_free_path_along_worst_axis_1e-16_ohm_m2": 65.0}, "structure": {"cell": {"a": 2.746, "c": 10.374}, "sites": [["Fe", "2d", "1/3", "2/3", 0.1989], ["Rh", "1a", 0, 0, 0], ["Rh", "2d", "1/3", "2/3", 0.6096]], "relaxed_in": "r²SCAN", "starting_structure": "a calculated one from the Alexandria database"}, "ground_state": {"method": "r²SCAN", "program": "dft", "energy_above_hull_meV_per_atom": 126, "magnetic_order": "antiferromagnetic"}, "notes_on_the_results": {"notes": ["The plasma frequency is 5.75 eV in the ab plane and 1.52 along c, with a root mean square of 4.78. On their own k-mesh, these sums have 0.80 states per eV and atom at the Fermi level.", "The resistivity times λ is 6.32 × 10⁻¹⁶ Ω m² in the ab plane and 65.0 along c, with a harmonic mean of 9.04.", "The remaining notes are on the crystal's structure and ground state.", "The ground state leaves out spin–orbit coupling, which is strong on Rh, and can change or remove the moments, and with them the order and any gap."]}, "run_times": {"this_property": ["r²SCAN single point with band energies, 18 runs (10 atoms, 900 k-points, spin-polarised): from 8 s (bands at 90 k-points) to 77 s (bands at 393 k-points) on 16 vCPUs, summing to 9.3 min.", "BoltzTraP2, band interpolation and Boltzmann transport, 3 runs (10 atoms, 32 bands): from 10 s (90 irreducible k-points) to 22 s (1,384 irreducible k-points) on 4 vCPUs (AMD EPYC), summing to 44 s.", "BoltzTraP2, band interpolation and Boltzmann transport (10 atoms, 32 bands, 3,536 irreducible k-points): 80 s on 32 vCPUs (AMD EPYC).", "Together these used 3.2 vCPU-hours."]}}